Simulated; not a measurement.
{"formula": "ScIr2Si2", "space_group": "I4/mmm", "property": "orbital make-up of the electronic states", "method": {"name": "r²SCAN, with Löwdin's projections of the states", "program": "our DFT code", "known_error": "In our tests on 61 crystals, our DFT code and VASP agreed within 0.05 eV on a centre and 1 point on a share nine times in ten, but another choice of orbitals often changes a share by 10 to 60% of itself, and typically moves a centre by 0.1 eV, or by 0.3 for an early metal's d and 0.7 for a metal's p."}, "notes": ["Our DFT code projects the states on free atoms' orbitals, made orthogonal by Löwdin's method, and our own script averages over energy, so counts and shares are approximate.", "A shell's centre is the mean energy of the middle 80% of its filled states, over all its element's atoms, and its marks are the means around their 10% and 90% points. Its count includes its share of the bonds, so a formally empty shell has one too.", "Energies are from the Fermi level, and states are counted down to −12 eV, or −17 for Sc 3d and Si 3p. A shell may have gaps between its marks, so its centre is a mean and needn't be a level. Weight in a distant band can pull a mark far out, and the centre too.", "Densities of states are of both spins, and are converged to about 5%, except beside narrow peaks and in dips. Those at the Fermi level are averaged over about 0.1 eV, so beside a steep edge they take in its tail.", "The rest of the states lies in shells that aren't named, such as most elements' outer s, or in no orbital, as between the atoms. Most metals' empty p shells aren't projected on, so their neighbours' counts and shares take in part of that weight.", "The d shell of Sc is wide enough to take in part of the neighbours' states, so its weight in the filled states and at the Fermi level can be too high.", "These states are calculated without spin–orbit coupling, which would split Ir 5d."], "values": {"filled_shells": {"Sc 3d": {"electrons_per_atom": 1.8, "centre_eV": -2.46, "lower_mark_eV": -6.9, "upper_mark_eV": -0.3}, "Ir 5d": {"electrons_per_atom": 8.1, "centre_eV": -3.91, "lower_mark_eV": -6.7, "upper_mark_eV": -1.7}, "Si 3p": {"electrons_per_atom": 2.9, "centre_eV": -4.84, "lower_mark_eV": -8.0, "upper_mark_eV": -1.7}}, "states_at_the_fermi_level_per_eV_per_atom": 0.38, "mean_states_per_eV_per_atom_in_ranges_from_the_fermi_level": {"−1.5 to 0 eV": 0.41, "−0.3 to 0 eV": 0.34, "0 to 0.3 eV": 0.31, "0 to 1.5 eV": 0.51}, "shares_at_the_fermi_level_percent": {"Sc 3d": 39, "Ir 5d": 30, "Si 3p": 19, "the rest": 12}, "states_at_the_fermi_level_per_eV_per_atom_of_its_element": {"Sc 3d": 0.73, "Ir 5d": 0.29, "Si 3p": 0.18}}, "structure": {"cell": {"a": 4.008, "c": 9.717}, "sites": [["Sc", "2a", 0, 0, 0], ["Ir", "4d", 0, 0.5, 0.25], ["Si", "4e", 0, 0, 0.3805]], "relaxed_in": "r²SCAN", "starting_structure": "a calculated one, made by putting other elements into a structure from the Materials Project or the Crystallography Open Database and relaxing it with the learned potential PET-OMat"}, "ground_state": {"method": "r²SCAN", "program": "our DFT code", "energy_above_hull_meV_per_atom": 0, "magnetic_order": "none"}, "notes_on_the_results": {"notes": ["Within 1.5 eV of the Fermi level the density of states, per eV and atom and averaged over about 0.1 eV, is highest (1.03) at +1.40 eV. Within 1.5 eV of the Fermi level it is lowest (0.28) at −0.30 eV."]}, "run_times": {"this_property": ["Our DFT code, r²SCAN single point with density of states (5 atoms, 10×10×10 k-mesh, 18×18×18 k-mesh for the density of states): 35 s on 4 vCPUs (AMD EPYC)."]}}